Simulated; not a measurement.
{"formula": "BaSrAg2As2", "space_group": "P-3m1", "property": "refractive index and optical absorption", "method": {"name": "r²SCAN+rVV10 by independent particles, moved to HSE06's gap, without excitons, local fields, phonons or spin–orbit coupling", "program": "dft", "known_error": "In our tests on 54 crystals with direct gaps over 1.2 eV, it missed the refractive index measured below the gap by 3% on average, while Abbe numbers were about a quarter too high, and absorption near the edge was often only half the measured."}, "notes": ["The onsets share the error of HSE06's gap. In our tests on 80 compounds of Cu or Ag, HSE06 missed the measured gap by 0.35 eV on average, and was usually too narrow."], "caution": "Some of these results are doubtful; see the notes after them.", "structure": {"cell": {"a": 4.565, "c": 8.581}, "sites": [["Ba", "1a", 0, 0, 0], ["Sr", "1b", 0, 0, 0.5], ["Ag", "2d", "1/3", "2/3", 0.2671], ["As", "2d", "1/3", "2/3", 0.7402]], "relaxed_in": "r²SCAN+rVV10", "starting_structure": "a calculated one from the Open Quantum Materials Database"}, "values": {"refractive_index_at_long_wavelengths": 3.48, "electronic_permittivity": 12.1, "refractive_index_at_589_nm": 4.15, "refractive_index_at_589_nm_by_polarisation": {"across c": 4.23, "along c": 3.99}, "birefringence_at_long_wavelengths": 0.714, "birefringence_at_589_nm": 0.246, "abbe_number": null, "onset_of_direct_absorption_at_1_per_μm_eV": 0.6, "onset_above_band_gap_eV": 0.03, "onset_of_direct_absorption_at_10_per_μm_eV": 1.93, "direct_absorption_at_589_nm_per_μm": 18, "efficiency_of_an_ideal_solar_cell_0.5_μm_thick_by_direct_absorption_percent": 17.4}, "ground_state": {"method": "r²SCAN+rVV10", "program": "dft", "energy_above_hull_meV_per_atom": 0, "magnetic_order": "none"}, "notes_on_the_results": {"notes": ["Every transition is moved up by 0.29 eV, which makes the least direct gap 0.58 eV, as in HSE06. That is also its band gap.", "The transition across r²SCAN+rVV10's least direct gap, at Γ, is allowed: its Kane energy 2|p|²/m is 7.62 eV, as a mean over polarisations (11 across c and 0.00 along c). That is summed over the 2 transitions within about 0.03 eV of the lowest.", "Some polarisation reaches 1 per μm at 0.59 eV, and at 2.00 eV all of them do, a spread of 1.41 eV. By axis, it is first reached at 0.59 eV across c and 2.00 eV along c.", "Up to 8 eV, the mean ε₂, smoothed, has a peak of 17 at 2.7 eV.", "Light of 589 nm lies above the direct gap, so the index there is the real part of a complex one, which we haven't tested and which can change fast with the wavelength. The mean index rises by 0.4812 from 656 to 486 nm, for an Abbe number of 6.5, which doesn't count, since the crystal absorbs at or near those wavelengths.", "Sunlight (AM1.5G) offers 63.4 mA/cm² above the band gap of 0.58 eV, of which a film 500 nm thick on a mirror, with no reflection at its front, absorbs 60.9. With only the radiative loss of a perfect absorber with that gap, a film's efficiency would be 17.4%. That is as uncertain as the absorption near the edge.", "The shift exceeds the gap that it corrects, so the strength of the absorption near the edge is uncertain.", "Spin–orbit coupling, which is left out, narrows the least direct gap by 0.07 eV, and may move the onsets by as much.", "The remaining notes are on the crystal's structure and ground state.", "In r²SCAN+rVV10, a gap as narrow as this crystal's is often half the real one, or less."]}, "run_times": {"this_property": ["HSE06 single point with band energies, 2 runs (6 atoms, 144 k-points): 28 s (bands at 2 k-points) and 33 s (bands at 4 k-points) on 16 vCPUs (AMD EPYC).", "r²SCAN+rVV10 single point with independent-particle optics, 2 runs (6 atoms, 243 k-points): 15 s (1 k-point for the optics, 19 empty bands) and 4.0 min (39 empty bands) on 4 vCPUs (AMD EPYC).", "Together these used 33 vCPU-minutes."]}}